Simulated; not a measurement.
{"formula": "Mg2NiCu4Zn", "space_group": "P4/mmm", "property": "plasma frequency and Fermi velocity", "method": {"name": "r²SCAN", "program": "The DFT code and BoltzTraP2 26.3.1", "known_error": "In our tests on 28 metals, its plasma frequencies missed the measured ones by 13% in the median and were mostly too high, most of all in the magnets Fe and FeSn, at 1.7 and 2.6 times the measured."}, "notes": ["BoltzTraP2 interpolated the bands from 450 irreducible k-points. The sums over the Fermi surface are at 300 K, without spin–orbit coupling. The plasma frequency is Drude's, unscreened. All electrons are taken to have one mean free path λ, which isn't calculated. Correlations that make electrons heavier are left out."], "caution": "The crystal's structure or ground state is in some doubt; see the notes after the results.", "values": {"plasma_frequency_eV": 6.78, "rms_fermi_velocity_1e5_m_per_s": 8.14, "resistivity_times_mean_free_path_1e-16_ohm_m2": 8.95, "lowest_plasma_frequency_eV": 6.65, "highest_plasma_frequency_eV": 6.85, "resistivity_times_mean_free_path_along_best_axis_1e-16_ohm_m2": 8.84, "resistivity_times_mean_free_path_along_worst_axis_1e-16_ohm_m2": 9.19}, "structure": {"cell": {"a": 3.815, "c": 7.152}, "sites": [["Mg", "1a", 0, 0, 0], ["Mg", "1d", 0.5, 0.5, 0.5], ["Ni", "1b", 0, 0, 0.5], ["Cu", "4i", 0, 0.5, 0.2549], ["Zn", "1c", 0.5, 0.5, 0]], "relaxed_in": "r²SCAN", "starting_structure": "a calculated one from the Open Quantum Materials Database"}, "ground_state": {"method": "r²SCAN", "program": "dft", "energy_above_hull_meV_per_atom": 115, "magnetic_order": "none"}, "notes_on_the_results": {"notes": ["The plasma frequency is 6.85 eV in the ab plane and 6.65 along c, with a root mean square of 6.78. On their own k-mesh, these sums have 0.35 states per eV and atom at the Fermi level.", "The resistivity times λ is 8.84 × 10⁻¹⁶ Ω m² in the ab plane and 9.19 along c, with a harmonic mean of 8.95.", "The remaining notes are on the crystal's structure and ground state.", "The crystal's relaxation moved far from the starting structure."]}, "run_times": {"this_property": ["r²SCAN single point with band energies, 2 runs (8 atoms, 400 k-points): 9 s (bands at 192 k-points) and 11 s (bands at 84 k-points) on 4 vCPUs (AMD EPYC).", "r²SCAN single point with band energies, 3 runs (8 atoms, 400 k-points): from 8 s (bands at 450 k-points) to 12 s (bands at 320 k-points) on 16 vCPUs, summing to 29 s.", "BoltzTraP2, band interpolation and Boltzmann transport, 3 runs (8 atoms, 5 bands): from 19 s (450 irreducible k-points) to 20 s (192 irreducible k-points) on 4 vCPUs (AMD EPYC), summing to 59 s.", "Together these used 13 vCPU-minutes."]}}